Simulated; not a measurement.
{"title": "F₂ breaking its F–F bond, on bare rutile SnO₂(110)", "sort": "an etchant's dissociation", "process": "chemical etching, by neutral molecules or atoms in a vacuum, with no ions, light or solvent", "equation": "the surface + F₂(g) → F (on 1 O) + F (on 1 Sn)", "notation": "A star marks an atom that is bound to the rest of the solid, a dot a dangling bond, and (g) one molecule or atom in the gas.", "surface": "bare rutile SnO₂(110).", "molecules": ["F₂, fluorine"], "series": [{"series": "A molecule breaks one of its bonds on a bare surface (the surface: bare rutile SnO₂(110))", "what_changes": "the etchant", "here": "F₂"}, {"series": "A molecule breaks one of its bonds on a bare surface (the etchant: F₂)", "what_changes": "the surface and its site", "here": "bare rutile SnO₂(110)"}], "method": {"slab": "The slab was cut from the bulk crystal, with 4 trilayers, of which the lowest 2 are held. Its back is bare and relaxed. For this record DFT relaxed all but the 72 held atoms of the slab's 144 (Sn₄₈O₉₆), in a periodic cell of 11.71 by 11.71 Å at 70° (1.29 nm²) that is 27.5 Å high. The cell's sides and the held atoms' places were set beforehand, with our DFT code, another plane-wave PAW code.", "dft": "Plane-wave PAW DFT in VASP 6.6.1, with a cutoff of 500 eV, the Γ point alone, Gaussian smearing of 0.01 eV and a dipole correction. Each gas is one molecule in a box, at the same cutoff. The PAW datasets are VASP's F_GW_new, O_GW_new and Sn_d, whose projectors are applied in real space on slabs. Structures were converged on r²SCAN+rVV10's own forces, to 0.03 eV/Å unless a doubt says otherwise, by our optimiser, in which a learned potential only chooses the next point. Each energy is then a single point from a fresh start, with its total moment held at a whole number. Where a closed shell on a slab had orbitals that polarise easily, or a narrow gap, a start with opposed moments was tried too, and a triplet if that won, if the gap was narrow or, in r²SCAN+rVV10, if one atom had filled and empty levels close together. A molecule with a small gap was tried at other total moments. Other methods began from r²SCAN+rVV10's moments, and on a slab kept an open shell's total. The lowest state is given, and that search can miss a lower one. The values in HSE06-D3(BJ), rev-vdW-DF2 and RPBE are such single points on r²SCAN+rVV10's structures, and not those methods' own minima or saddles. RPBE has no dispersion term, so can put a state that dispersion binds, as it does a large adsorbed molecule, far too high. The values on a finer k-mesh are single points on the same structures. Short launches in RPBE start each run, seed its spins, and print the charges of r²SCAN+rVV10's orbitals, which they then hold still. Their energies and forces, of which VASP can warn, aren't used. HSE06's exact exchange is on VASP's coarser grid (PRECFOCK = Fast), which by an estimate puts about 1% of such cases off by 0.02 to 0.05 eV, or over 10% of a small value.", "search": "Paths were searched with the potential PET-MAD (PET-MAD-S 1.6, learned from r²SCAN without spin), with D3(BJ) added. From 1 choice of reacting atoms it relaxed 80 poses with the bonds half made, tried to climb from 1 of them to saddles, and drove the bonds from 10 other starts, and found 10 paths, repeats included. One of the lowest paths was then tried in DFT. A lower path, or another reaction altogether, may exist. Any barrier between the gas and the path's start wasn't searched for in DFT. Beside those counts, a second search from 21 new starts, with another learned potential, offered DFT one further path. The lowest product was also sought by a second search, from new starts.", "zero_point_terms": "They are harmonic, from the vibrations of 11 atoms at and around the reacting bonds, with all the others held. DFT's are from central differences of 0.03 Å, which soften the turning of an X–H, so that a free H₂'s or HF's reads up to about 200i cm⁻¹. "}, "known_errors": ["This sort of step hasn't been checked against measurements. Where 17 saddles from the same search were set against experiments, mostly for small molecules on silicon and metals, r²SCAN+rVV10's energy from the gas was off by 0.38 eV on average (70% of their mean size), and too low in 16. These checks, and any counts of repeated searches, are from calculations in our DFT code, another code. The quickest 26 of 28 steps that were searched afresh in both codes had the same sort of outcome, though in one a search found only a part of the path. Their r²SCAN+rVV10 barriers and other energies differed by a mean 0.018 eV (under 2%), and by at most 0.05 eV but for two reaction energies (0.13 and 0.28 eV), whose searches probably found different products. The other 2 weren't compared.", "In a random 44 steps with a whole barrier, a harder search from another seed moved that by a mean 0.04 eV (3%), and lowered no highest saddle by over 0.05 eV, but in two it found only a barrier 0.3 or 0.5 eV (5 or 48%) higher. Of eight with a partial or stray path, it lowered one by 1.05 eV (75% of those barriers' mean). Of 11 with no barrier, it gave a saddle in one. ", "Energies are electronic ones, extrapolated to no smearing, with no zero-point, thermal or entropy terms and no spin–orbit coupling. They hold for this slab and coverage, and the slab's size wasn't varied for this case."], "doubts": ["Binding on this face changes with the number of layers. On the bare slab, split water is bound about 0.1 eV (6%) more weakly than with five or six."], "reacting_bonds": {"mechanism_searched": "One F–F bond parts. The halves were drawn towards open atoms of the surface, but are free to end anywhere, or to part further.", "site_and_mechanism": "with F drawn to Sn and F to O", "bonds_to_break": ["F145–F146"], "pairs_that_the_search_drew_together": ["Sn115–F145", "O139–F146"]}, "outcome": "No barrier was found along this path. DFT followed it downhill to the reacted state. It starts 0.09 eV below the reactants apart, with the gas's nearest atom 3.1 Å from one of the surface's.", "values": [{"quantity": "barrier from the path's start to its end", "definition": "No saddle was found, in r²SCAN+rVV10. The other methods didn't test that.", "eV": {"r²SCAN+rVV10": 0.0}}, {"quantity": "reaction energy", "definition": "The energy of the path's end less that of the reactants apart. It's negative where the step releases energy. The product is the minimum in which this path ends, and may not be the lowest.", "eV": {"r²SCAN+rVV10": -2.98, "HSE06-D3(BJ)": -2.79, "rev-vdW-DF2": -2.64, "RPBE": -2.09, "r²SCAN+rVV10 on a finer k-mesh": -2.98}, "agreement": "The slab's 3 methods with dispersion agree on the sign, and span 0.34 eV, or 11% of r²SCAN+rVV10's value. RPBE, without dispersion, has the same sign as r²SCAN+rVV10.", "zero_point_term_to_add_eV": {"r²SCAN+rVV10": 0.05}}], "states": {"about": "All of these are r²SCAN+rVV10's, unless a key names another method. An atom's number is its place in the cell, and a bonded neighbour is any atom within about 1.3 times the sum of the covalent radii, which at a saddle can be a mere contact. Energies count from the surface before the step, with any arriving gas far away. A slab's gap and edges are those of the whole thin slab at its k-points, surface states and underside included, so they aren't the material's own. Where a molecule has no bound empty level, its LUMO is a state of its box. The dipole is the whole cell's, and is positive where its positive end is on top. Bader's charges are from VASP's smooth valence density, in basins that critic2 found, and in tests lay up to 0.23 e from those of our DFT code (about 6% of Si's, and 10% of H's). ", "in_order": [{"state": "the surface before the step", "is": "a minimum", "bonded_neighbours_Å": {"Sn115": "O103 1.99, O133 2.05, O138 2.05, O127 2.05, O132 2.05", "O139": "Sn126 1.98, Sn121 1.98"}, "bader_charges_e": {"Sn115": 2.49, "O139": -1.19}, "gap_eV": {"r²SCAN+rVV10": 1.41, "HSE06-D3(BJ)": 2.39}, "band_edges_from_the_vacuum_eV": {"r²SCAN+rVV10": {"highest_filled": -7.83, "lowest_empty": -6.43}, "HSE06-D3(BJ)": {"highest_filled": -8.66, "lowest_empty": -6.28}}, "dipole_e_Å": -0.03}, {"state": "the arriving gas", "is": "a molecule of F₂", "lengths_Å": {"F145–F146": 1.4}, "bonded_neighbours_Å": {"F145": "F146 1.40", "F146": "F145 1.40"}, "bader_charges_e": {"F145": 0.0, "F146": 0.0}, "homo_lumo_gap_eV": {"r²SCAN+rVV10": 4.66, "HSE06-D3(BJ)": 7.13}}, {"state": "the path's start", "is": "no minimum, but the point from which DFT's free relaxation began, as the potential's search placed it", "energy_eV": -0.09, "lengths_Å": {"F145–F146": 1.4, "Sn115–F145": 4.18, "O139–F146": 3.06}}, {"state": "the path's end", "is": "a minimum", "energy_eV": -2.98, "lengths_Å": {"F145–F146": 2.65, "Sn115–F145": 3.47, "O139–F146": 3.28}, "bonded_neighbours_Å": {"Sn115": "F146 1.92, O133 2.07, O138 2.07, O132 2.10, O127 2.10, O103 2.10", "O139": "Sn121 1.98, Sn126 1.98", "F145": "O142 1.43", "F146": "Sn115 1.92"}, "bader_charges_e": {"Sn115": 2.6, "O139": -1.17, "F145": -0.15, "F146": -0.71, "sum over the atoms from the gas": -0.86}, "gap_eV": {"r²SCAN+rVV10": 1.39, "HSE06-D3(BJ)": 2.36}, "dipole_e_Å": -0.25, "other_bonds_since_the_reactants": "Sn115–F146 and O142–F145 formed"}]}, "structures": {"about": "Positions in Å of the reacting groups and the atoms that hold them, with the vacuum along +z. The minima and saddles are r²SCAN+rVV10's. The slab is periodic in its plane, so two bonded atoms may be printed a cell apart.", "the path's start": "O103 9.79 2.75 15.34; Sn115 9.79 2.75 17.33; Sn121 13.02 0.91 17.74; Sn126 10.40 -0.92 17.74; O127 10.38 4.69 17.62; O132 7.76 2.85 17.62; O133 11.81 2.64 17.62; O138 9.19 0.81 17.63; O139 11.72 -0.02 18.91; O142 7.86 5.50 18.91; F145 10.17 1.25 21.22; F146 11.47 1.21 21.70", "the path's end": "O103 9.78 2.76 15.43; Sn115 9.81 2.72 17.53; Sn121 13.01 0.93 17.73; Sn126 10.39 -0.91 17.73; O127 10.38 4.74 17.54; O132 7.72 2.88 17.54; O133 11.88 2.66 17.46; O138 9.15 0.75 17.46; O139 11.71 0.00 18.89; O142 7.76 5.65 18.94; F145 8.36 4.78 19.91; F146 9.86 2.65 19.45"}, "run_times": ["search for the step's paths with the learned potential PET-MAD and D3(BJ) (146 atoms): 710 s on 16 vCPUs (AMD EPYC).", "starts for a second search with the learned potential PET-MAD and D3(BJ) (146 atoms): 500 s on 8 vCPUs (AMD EPYC).", "searches for saddles and their ends with a learned potential, and not DFT (146 atoms): 16 s on one shared H100.", "single points on a second search's paths with the learned potential PET-MAD and D3(BJ) (146 atoms): 66 s on 4 vCPUs (AMD EPYC).", "r²SCAN+rVV10 relaxation in VASP, with the learned potential PET-MAD choosing the steps (144 atoms): 1,544 s on 16 vCPUs (AMD EPYC).", "r²SCAN+rVV10 single point in VASP, after a rough start in RPBE, 8 runs (144 to 146 atoms): 342 to 19,961 s each on 32 vCPUs (AMD EPYC, Intel Xeon).", "r²SCAN+rVV10 relaxation of a molecule in VASP, with the learned potential PET-MAD choosing the steps (2 atoms): 123 s on 8 vCPUs (AMD EPYC).", "r²SCAN+rVV10 single point of a molecule in VASP, after a rough start in RPBE, 2 runs (2 atoms): 45 to 95 s each on 8 vCPUs (AMD EPYC).", "r²SCAN+rVV10 search for saddles and their ends in VASP, with the learned potential PET-MAD choosing the steps (146 atoms): 4,215 s on 32 vCPUs (AMD EPYC).", "search for the lowest product with the learned potential PET-MAD and D3(BJ) (146 atoms): 465 s on 16 vCPUs (AMD EPYC).", "first guesses at the step's saddles with the learned potential PET-MAD and D3(BJ) (146 atoms): 231 s on 16 vCPUs (Intel Xeon).", "relaxations with a learned potential, and not DFT (146 atoms): 45 s on one shared H100.", "checks of the proposed structures with the learned potential PET-MAD and D3(BJ) (146 atoms): 20 s on 8 vCPUs (Intel Xeon).", "r²SCAN+rVV10 relaxation in VASP, with the learned potential PET-MAD choosing the steps, 2 runs (146 atoms): 553 to 623 s each on 32 vCPUs (AMD EPYC, Intel Xeon).", "rev-vdW-DF2 single point in VASP, after a rough start in RPBE, 3 runs (144 to 146 atoms): 1,018 to 1,254 s each on 16 vCPUs (AMD EPYC, Intel Xeon).", "RPBE single point in VASP, after a rough start in RPBE, 3 runs (144 to 146 atoms): 934 to 1,093 s each on 16 vCPUs (AMD EPYC, Intel Xeon).", "HSE06-D3(BJ) single point in VASP, after a rough start in RPBE, 3 runs (144 to 146 atoms): 1,550 to 2,020 s each on 32 vCPUs (AMD EPYC, Intel Xeon).", "rev-vdW-DF2 single point of a molecule in VASP, after a rough start in RPBE (2 atoms): 82 s on 8 vCPUs (AMD EPYC).", "RPBE single point of a molecule in VASP, after a rough start in RPBE (2 atoms): 48 s on 8 vCPUs (AMD EPYC).", "HSE06-D3(BJ) single point of a molecule in VASP, after a rough start in RPBE (2 atoms): 30 s on 8 vCPUs (AMD EPYC).", "r²SCAN+rVV10 force constants by finite differences in VASP, 2 runs (144 to 146 atoms): 9,922 to 14,859 s each on 32 vCPUs (AMD EPYC).", "r²SCAN+rVV10 force constants by finite differences in VASP (2 atoms): 323 s on 8 vCPUs (AMD EPYC)."]}